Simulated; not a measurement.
{"formula": "CaInP", "space_group": "Pnma", "property": "spin–orbit splittings at the band edges", "method": {"name": "r²SCAN with spin–orbit coupling", "program": "dft", "known_error": "In our tests on 11 semiconductors with no atom heavier than tellurium, r²SCAN's split-off energies were typically 5% under the measured ones (in Carrier and Wei, arXiv:cond-mat/0403409), while its gaps are usually too narrow, and its spin splittings have had only one test against measurement (Sakano et al., arXiv:1205.3005)."}, "notes": ["The bands, and so the gap, were made self-consistent with spin–orbit coupling, with no atom moved.", "The crystal has an inversion, which with time reversal keeps every level twofold, so no band's spins are split.", "Coordinates of k are in the reciprocal axes of the conventional cell."], "caution": "The crystal's structure or ground state is in some doubt; see the notes after the results.", "values": {"r²SCAN_gap_without_the_coupling_eV": 0.32, "r²SCAN_gap_with_the_coupling_eV": 0.31, "valence_top_at": "near k = (0, 0.04, 0.28)", "conduction_bottom_at": "near k = (0, 0.5, 0.13)", "valence_spin_splitting_meV": 0, "valence_spin_splitting_coefficient_α_eV_Å": 0, "conduction_spin_splitting_meV": 0, "conduction_spin_splitting_coefficient_α_eV_Å": 0}, "structure": {"cell": {"a": 10.81, "b": 4.17, "c": 6.728}, "sites": [["Ca", "4c", 0.093, 0.25, 0.2003], ["In", "4c", 0.1266, 0.25, 0.6816], ["P", "4c", 0.3201, 0.25, 0.4328]], "relaxed_in": "r²SCAN+rVV10", "starting_structure": "a calculated one from the Alexandria database"}, "ground_state": {"method": "r²SCAN+rVV10", "program": "dft", "energy_above_hull_meV_per_atom": 95, "magnetic_order": "none"}, "notes_on_the_results": {"notes": ["Without the coupling, neither edge is a threefold level that lies clear of the other bands, so no split-off energy is given.", "The remaining notes are on the crystal's structure and ground state.", "In r²SCAN+rVV10, a gap as narrow as this crystal's is often half the real one, or less."]}, "run_times": {"this_property": ["r²SCAN single point, 2 runs (12 atoms): 7 s (36 k-points) and 14 s (120 k-points) on 4 vCPUs (AMD EPYC).", "r²SCAN single point with band energies, 2 runs (12 atoms, 80 k-points): 7 s (bands at 68 k-points) and 9 s (bands at 106 k-points) on 16 vCPUs (AMD EPYC).", "r²SCAN single point with band energies, 3 runs (12 atoms, 80 k-points): from 10 s (bands at 10 k-points) to 19 s (bands at 41 k-points) on 4 vCPUs (AMD EPYC), summing to 40 s.", "r²SCAN+SOC single point with band energies (12 atoms, 48 k-points, with a search for the band edges over many further k-points): 17 s on 16 vCPUs (AMD EPYC).", "Together these used 13 vCPU-minutes."]}}